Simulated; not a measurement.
{"formula": "ZnMnSe2", "space_group": "P3m1", "property": "magnetic ground state among collinear orders", "method": {"name": "r²SCAN", "program": "dft", "known_error": "On insulators without a U in our tests, it told rightly whether a magnet has a net moment or is an antiferromagnet in 124 of 135, missed measured ordered moments by 0.4 μB on average, and gave an order to 9 of 22 that really have none. Its competing phases and elements may have used one too. Put on one zero, their energies agreed within 0.13 meV per atom in nine of ten, but about one magnetic run in fifty ended in another state."}, "notes": ["The moments are spins alone, and a site's is that within a sphere whose radius is about 0.4 of its atom's shortest bond."], "caution": "Some of these results are doubtful; see the notes after them.", "structure": {"cell": {"a": 4.05, "c": 6.728}, "sites": [["Zn", "1a", 0, 0, 0], ["Mn", "1b", "1/3", "2/3", 0.4983], ["Se", "1a", 0, 0, 0.6341], ["Se", "1b", "1/3", "2/3", 0.1205]], "relaxed_in": "r²SCAN", "starting_structure": "a calculated one from the Alexandria database"}, "values": {"magnetic_order": "antiferromagnetic", "kind_of_order_is_decided_in_this_method": true, "net_moment_μB_per_formula_unit": 0.0, "site_moments_μB": {"Mn": [4.24, -4.24]}, "list_of_orders": [{"order": "the ground state's order (spins opposed in 2/3 of the Mn–Mn pairs at 4.08 Å, none at 6.72 Å and 1/3 at 7.07 Å)", "energy_meV_per_magnetic_atom": -90}, {"order": "spins opposed in 2/3 of the Mn–Mn pairs at 4.08 Å, all at 6.72 Å and 1/3 at 7.07 Å", "energy_meV_per_magnetic_atom": -88}, {"order": "spins opposed in 2/3 of the Mn–Mn pairs at 4.08 Å, none at 6.72 Å and 2/3 at 7.07 Å", "energy_meV_per_magnetic_atom": -87}, {"order": "spins opposed in 2/3 of the Mn–Mn pairs at 4.08 Å, all at 6.72 Å and 2/3 at 7.07 Å", "energy_meV_per_magnetic_atom": -86}, {"order": "parallel spins", "energy_meV_per_magnetic_atom": 0}]}, "ground_state": {"method": "r²SCAN", "program": "dft", "energy_above_hull_meV_per_atom": 15}, "notes_on_the_results": {"notes": ["By their coarse meshes of k-points, the list's energies can be several meV off.", "Spins are opposed in 2/3 of the Mn–Mn pairs at 4.05 Å. The spins form (110) layers 2.0 Å apart, two up and two down.", "This is the lowest state found from six collinear starts. The list's distances and energies, per Mn, are from rougher runs with fewer k-points, on the structure relaxed from parallel spins. With the two compared states relaxed and with the full k-points, this state lies 96 meV per Mn below parallel spins. The list leaves out further states, from −8.6 up.", "By our own fit to the orders' energies, the Mn–Mn pairs at 4.08 Å favour opposed spins, yet this order has 1/3 of them parallel. So a non-collinear order, which this search leaves out, is likely to be lower.", "In its magnetic order, a distortion shifts atoms by up to 0.02 Å, which is averaged out in the structure that is given.", "Without a U, the gap in r²SCAN of a compound with moments on an open d shell can be several times too narrow."]}}